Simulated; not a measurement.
{"formula": "Sr4Cu3Mn2O4Se4", "space_group": "C222", "property": "orbital make-up of the electronic states", "method": {"name": "r²SCAN, with Löwdin's projections of the states", "program": "our DFT code", "known_error": "In our tests on 61 crystals, our DFT code and VASP agreed within 0.05 eV on a centre and 1 point on a share nine times in ten, but another choice of orbitals often changes a share by 10 to 60% of itself, and typically moves a centre by 0.1 eV, or by 0.3 for an early metal's d and 0.7 for a metal's p."}, "notes": ["Our DFT code projects the states on free atoms' orbitals, made orthogonal by Löwdin's method, and our own script averages over energy, so counts and shares are approximate.", "A shell's centre is the mean energy of the middle 80% of its filled states, over all its element's atoms, and its marks are the means around their 10% and 90% points. Its count includes its share of the bonds, so a formally empty shell has one too.", "What a shell has below the lowest energy that is counted, as in the 2s bands of N, O and F, is left out, so its count can be short.", "Energies are from the Fermi level, and states are counted down to −12 eV. A shell may have gaps between its marks, so its centre is a mean and needn't be a level. Weight in a distant band can pull a mark far out, and the centre too.", "Densities of states are of both spins, and are converged to about 5%, except beside narrow peaks and in dips. Those at the Fermi level are averaged over about 0.1 eV, so beside a steep edge they take in its tail.", "The rest of the states lies in shells that aren't named, such as most elements' outer s, or in no orbital, as between the atoms. Most metals' empty p shells aren't projected on, so their neighbours' counts and shares take in part of that weight.", "The empty d shell of Sr is projected on for the shares, and not for the counts.", "The d shell of Sr is wide enough to take in part of the neighbours' states, so its weight at the Fermi level can be too high.", "These states are calculated without spin–orbit coupling, which would split Se 4p.", "The remaining notes are on the crystal's structure and ground state.", "r²SCAN can give a metal moments that are too large, or that the real one lacks, and can choose the wrong order."], "caution": "The crystal's structure or ground state is in some doubt; see the notes after the results.", "structure": {"cell": {"a": 5.722, "b": 17.935, "c": 5.722}, "sites": [["Sr", "8l", 0.2495, 0.3454, 0.7504], ["Cu", "2a", 0, 0, 0], ["Cu", "2b", 0, 0.5, 0], ["Cu", "2c", 0.5, 0, 0.5], ["Mn", "4k", 0.25, 0.25, 0.2494], ["O", "4g", 0, 0.2486, 0], ["O", "4h", 0, 0.2502, 0.5], ["Se", "8l", 0.2489, 0.0808, 0.2512]], "relaxed_in": "r²SCAN", "starting_structure": "a calculated one from the Materials Project"}, "values": {"filled_shells": {"Cu 3d": {"electrons_per_atom": 9.8, "centre_eV": -2.09, "lower_mark_eV": -3.7, "upper_mark_eV": -0.9}, "Mn 3d": {"electrons_per_atom": 5.1, "centre_eV": -3.6, "lower_mark_eV": -5.7, "upper_mark_eV": -1.5}, "O 2p": {"electrons_per_atom": 5.3, "centre_eV": -4.22, "lower_mark_eV": -6.0, "upper_mark_eV": -2.4}, "Se 4p": {"electrons_per_atom": 5.2, "centre_eV": -3.37, "lower_mark_eV": -5.3, "upper_mark_eV": -0.8}}, "states_at_the_fermi_level_per_eV_per_atom": 0.066, "mean_states_per_eV_per_atom_in_ranges_from_the_fermi_level": {"−1.5 to 0 eV": 0.58, "−0.3 to 0 eV": 0.16, "0 to 0.3 eV": 0.047, "0 to 1.5 eV": 0.033}, "shares_at_the_fermi_level_percent": {"Mn 3d": 46, "O 2p": 26, "Se 4p": 10, "Cu 3d": 6, "Sr 4d": 2, "the rest": 10}, "states_at_the_fermi_level_per_eV_per_atom_of_its_element": {"Sr 4d": 0.006, "Cu 3d": 0.022, "Mn 3d": 0.26, "O 2p": 0.073, "Se 4p": 0.029}}, "ground_state": {"method": "r²SCAN", "program": "our DFT code", "energy_above_hull_meV_per_atom": 38, "magnetic_order": "antiferromagnetic"}, "notes_on_the_results": {"notes": ["Within 1.5 eV of the Fermi level the density of states, per eV and atom and averaged over about 0.1 eV, is highest (0.96) at −1.15 eV. It stays above half of that from −1.63 to −0.58 eV, which reaches beyond those 1.5 eV. Within 1.5 eV of the Fermi level it is lowest (0.024) at +1.25 eV.", "The remaining notes are on the crystal's structure and ground state.", "The ground state's bands, in r²SCAN, touch or overlap only slightly, and that functional can close a real gap."]}, "run_times": {"this_property": ["Our DFT code, r²SCAN single point with density of states, 2 runs (34 atoms, 108 k-points, 576-point k-mesh for the density of states, spin-polarised): 10 to 27 min each on 16 vCPUs.", "Of these, the runs added for the analysis of the shells (methods run: r²SCAN) used 7.3 vCPU-hours.", "Of these, the runs added for the analysis of the Fermi level (methods run: r²SCAN) used 2.8 vCPU-hours.", "A calculation may also rest on runs that weren't added for it."]}}